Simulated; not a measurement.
{"formula": "CdBeTe2", "space_group": "Pmc2_1", "property": "surface energy and band edges", "of": {"face": "(1 0 0)", "terminations": ["BeTe, with CdTe at 2.11 Å beneath it as cut", "CdTe, with BeTe at 2.11 Å beneath it as cut"]}, "method": {"name": "r²SCAN+rVV10 on a slab, with HSE06 for the band edges that are marked so", "program": "dft", "known_error": "In our tests on ten faces, ionisation energies were on average 0.4 eV off in HSE06 and 0.8 in r²SCAN, and up to 1.1 and 1.7 too low (MgO), and seven faces' affinities 0.3 and 0.4 eV off on average, and up to 0.9 and 1.2; the surface energy is untested."}, "notes": ["The cut breaks 3.8 Be–Te (2.50 Å) and 3.8 Cd–Te (2.80 Å) bonds per nm², for the two new faces together.", "The slab's two sides differ, so its energy and stress are their means, and any pair of numbers is in the order of the terminations.", "The slab is bare and stoichiometric. A learned potential (PET-OMat) chose its cut and starting positions, from which r²SCAN+rVV10 relaxed it, with its middle held. A reconstruction may have been missed.", "The remaining notes are on the crystal's structure and ground state.", "The gap in r²SCAN+rVV10 is typically 20 to 30% too narrow, by our tests.", "With spin–orbit coupling a gap in r²SCAN+rVV10 is usually too narrow, so it needn't be nearer the real one than the gap without."], "values": {"mean_surface_energy_J_per_m2": 0.36, "ionisation_energy_eV": [5.32, 5.03], "electron_affinity_eV": [3.44, 3.15], "ionisation_energy_hse06_eV": [5.54, 5.21], "electron_affinity_hse06_eV": [3.23, 2.9], "mean_tensile_surface_stress_averaged_over_directions_N_per_m": 0.3, "outer_atoms_move_out_from_slab_middle_A": [{"Be": -0.55, "Te": 0.27}, {"Cd": -0.49, "Te": 0.05}]}, "structure": {"cell": {"a": 4.213, "b": 7.512, "c": 7.067}, "sites": [["Cd", "2a", 0, 0.1721, 0], ["Be", "2b", 0.5, 0.343, 0.4931], ["Te", "2a", 0, 0.1895, 0.3964], ["Te", "2b", 0.5, 0.3661, 0.8405]], "relaxed_in": "r²SCAN+rVV10", "starting_structure": "a calculated one from the Alexandria database", "slab": {"atoms": 40, "thickness_A": 21.1, "surface_cell": {"a": 7.07, "b": 7.51, "gamma": 90.0}}}, "ground_state": {"method": "r²SCAN+rVV10", "program": "dft", "energy_above_hull_meV_per_atom": 40, "magnetic_order": "none"}, "notes_on_the_results": {"notes": ["The values leave out spin–orbit coupling, which takes the crystal's gap from 1.89 to 1.70 eV, and can move both band edges.", "The remaining notes are on the crystal's structure and ground state.", "Another structure of this formula, one built by analogy in space group I-42d, lies 22 meV per atom below the crystal."]}, "run_times": {"this_property": ["The learned potential PET-OMat, first guess at the structure, which DFT may not use (8 atoms): 11 s on 4 vCPUs (AMD EPYC).", "The learned potential PET-OMat, screening and relaxations of candidate slabs, 3 runs (at most 128 atoms): from 28 s (1 face) to 3.3 min (13 faces) on 16 vCPUs (AMD EPYC), summing to 4.5 min.", "r²SCAN+rVV10 single point, 4 runs (9 k-points, cell with vacuum): from 18 s (24 atoms) to 26 s (40 atoms) on 16 vCPUs, summing to 90 s.", "r²SCAN+rVV10 single point, 12 runs: from 15 s (8 atoms, 54 k-points) to 63 s (24 atoms, 9 k-points, cell with vacuum) on 4 vCPUs (Intel Xeon), summing to 7.0 min.", "r²SCAN+rVV10 relaxation in a fixed cell, 8 runs (cell with vacuum): from 13 s (24 atoms, 12 k-points, 5 steps) to 59 s (40 atoms, 9 k-points, 4 steps) on 16 vCPUs, summing to 3.5 min.", "r²SCAN+rVV10 single point with band energies, 4 runs (cell with vacuum): from 22 s (24 atoms, 15 k-points, bands at 26 k-points) to 74 s (40 atoms, 9 k-points, bands at 16 k-points) on 16 vCPUs, summing to 2.6 min.", "r²SCAN+rVV10 single point with band energies, 2 runs (8 atoms, bands at 1 k-point): 13 s (45 k-points) and 16 s (54 k-points) on 4 vCPUs (Intel Xeon).", "HSE06 single point with band energies (8 atoms, 54 k-points, bands at 2 k-points): 14 s on 16 vCPUs (AMD EPYC).", "HSE06 single point, 4 runs (cell with vacuum): from 29 s (16 atoms, 6 k-points) to 32 s (24 atoms, 4 k-points) on 16 vCPUs, summing to 2.0 min.", "Together these used 4.3 vCPU-hours.", "These runs were for 4 cuts of its faces together."]}}